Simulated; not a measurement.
{"formula": "TlMnFeS3", "space_group": "P-1", "property": "relaxed structure and formation energy", "method": {"name": "r²SCAN", "program": "our DFT code", "known_error": "On magnetic metals in our tests, it missed measured formation enthalpies by 0.08 eV per atom and volumes by 2% on average. Its competing phases and elements may have used any of our builds. Put on one zero, their energies agreed within 0.13 meV per atom in nine of ten, but about one magnetic run in fifty ended in another state."}, "notes": ["A learned potential took the relaxation's first steps, and DFT finished it. No distortion of lower symmetry was looked for, except any that an order of spins or orbitals brings, so the crystal may be unstable against one.", "The values with spin–orbit coupling rest on a further run, with no atom moved and the spins started along c. All the others leave it out. In our tests on six compounds, our DFT code and VASP differed by 0.01 eV per atom on average in the coupling's effect on the formation energy.", "The hull is built from a list of measured and predicted phases of these elements, in the same method. Most of those were relaxed by a learned potential and then loosely by DFT, which in a few left the potential's cell as it was.", "In our tests the cohesive energies of 22 transition metals missed by 0.4 eV per atom on average, and a compound carries its elements' errors in proportion.", "Without spin–orbit coupling, which lowers free atoms of Tl, Pb, Bi and Po, the cohesive energy is too high.", "The states at the Fermi level are averaged over about 0.1 eV.", "A label such as S1 counts that element's sites, in the structure's order.", "Our list of phases has no other structure of this formula, so none was compared.", "Without a U, r²SCAN can turn an insulating sulfide or selenide with moments into a metal, as r²SCAN did GaV₄S₈ in our tests, though most such metals had no gap in HSE06 either.", "r²SCAN can give a metal moments that are too large, or that the real one lacks, and can choose the wrong order."], "structure": {"cell": {"a": 3.548, "b": 7.527, "c": 10.821, "alpha": 72.99, "beta": 88.24, "gamma": 89.1}, "sites": [["Tl", "2i", 0.2217, 0.0047, 0.2819], ["Mn", "2i", 0.2167, 0.5329, 0.1214], ["Fe", "2i", 0.2552, 0.492, 0.5983], ["S", "2i", 0.2391, 0.3129, 0.4569], ["S", "2i", 0.2655, 0.6852, 0.8878], ["S", "2i", 0.281, 0.2998, 0.8025]], "relaxed_in": "r²SCAN", "before_relaxation": {"source": "a calculated one from the Alexandria database", "space_group": "P2_1/m", "cell": {"a": 7.872, "b": 3.443, "c": 9.234, "beta": 111.34}, "sites": [["Tl", "2e", 0.0086, 0.25, 0.2129], ["Mn", "2e", 0.5366, 0.25, 0.3388], ["Fe", "2e", 0.4705, 0.25, 0.891], ["S", "2e", 0.262, 0.25, 0.6587], ["S", "2e", 0.3473, 0.25, 0.0703], ["S", "2e", 0.6528, 0.25, 0.6161]]}}, "values": {"formation_energy_eV_per_atom": -0.698, "energy_above_hull_meV_per_atom": 62, "cohesive_energy_eV_per_atom": 3.84, "band_gap_eV": 0.0, "states_at_fermi_level_per_eV_per_atom": 0.35, "unenhanced_sommerfeld_coefficient_mJ_per_K2_per_mol_of_atoms": 0.82, "density_g_per_cm3": 4.95, "volume_Å3_per_atom": 23.02, "magnetic_order": "antiferromagnetic", "kind_of_order_is_decided_in_this_method": true, "net_moment_μB_per_formula_unit": 0.0, "formation_energy_with_spin_orbit_eV_per_atom": -0.673, "band_gap_with_spin_orbit_eV": 0.0, "states_at_fermi_level_with_spin_orbit_per_eV_per_atom": 0.35, "dimensions_of_bonding": 3, "is_polar": false, "nearest_neighbours_Å": {"Fe–S": 2.25, "Mn–S": 2.41, "Tl–S": 3.06}, "neighbours": {"Tl": "6 S at 3.06 to 3.50 Å and 2 Tl at 3.55 Å [1 more S at 3.69 Å]", "Mn": "5 S at 2.41 to 2.49 Å [MnS₅ square pyramid]", "Fe": "4 S at 2.25 to 2.32 Å and 2 Fe at 2.68 and 2.81 Å [FeS₄ tetrahedron, angles 103 to 119°]", "S1": "3 Fe (1 at 2.25, 1 at 2.29 and 1 at 2.32 Å) and 2 Tl at 3.40 and 3.50 Å", "S2": "3 Mn (1 at 2.41, 1 at 2.45 and 1 at 2.46 Å) and 2 Tl at 3.06 and 3.09 Å", "S3": "1 Fe at 2.26 Å, 2 Mn at 2.41 and 2.49 Å and 2 Tl at 3.19 and 3.27 Å"}, "shortest_distances_of_other_pairs_Å": {"Mn–Mn": 3.25, "Mn–Fe": 3.38, "Tl–Mn": 3.84, "Tl–Fe": 3.97}, "lowest_mixture_of_other_formulas": [{"formula": "TlFeS2", "space_group": "C2/m", "share_of_atoms": 0.667, "formation_energy_eV_per_atom": -0.58, "structure_is_from": "the Materials Project"}, {"formula": "MnS", "space_group": "F-43m", "share_of_atoms": 0.333, "formation_energy_eV_per_atom": -1.12, "structure_is_from": "the Materials Project"}], "energy_above_that_mixture_meV_per_atom": 62}, "notes_on_the_results": {"notes": ["The crystal's relaxation began in space group P2_1/m with 12 atoms in the primitive cell, and didn't keep that symmetry.", "Through its 6 S, Tl shares edges with 3 Tl, 2 Mn and 1 Fe, and corners with 6 Mn and 6 Fe. Through its 5 S, Mn shares edges with 2 Tl and 4 Mn, and corners with 6 Tl and 2 Fe. Through its 4 S, Fe shares edges with 1 Tl and 2 Fe, and corners with 6 Tl, 2 Mn and 2 Fe (Fe–S–Fe 103°).", "The formation energy is relative to hcp Tl, antiferromagnetic δ-Mn (lower in r²SCAN than its usual form), ferromagnetic bcc Fe and orthorhombic S₈.", "The MnS in the mixture lies 45 meV per atom below its usual form, which is in space group Fm-3m (COD 9008675)."]}, "run_times": {"relaxation_and_ground_state": ["The learned potential PET-OMat, first guess at the structure, which DFT may not use (12 atoms): 14 s on 4 vCPUs (Intel Xeon).", "Our DFT code, r²SCAN single point (12 atoms, 48 k-points, spin-polarised): 25 s on 4 vCPUs (Intel Xeon).", "Our DFT code, r²SCAN single point, 48 runs (spin-polarised, light settings): from 6 s (12 atoms, 144 k-points) to 66 s (24 atoms, 72 k-points) on 16 vCPUs, summing to 15 min.", "Our DFT code, r²SCAN relaxation, with its SCF unconverged (12 atoms, 168 k-points, spin-polarised, 5 steps): 6.0 min on 16 vCPUs (Intel Xeon).", "Our DFT code, r²SCAN relaxation (12 atoms, 168 k-points, spin-polarised, 25 steps): 66 min on 16 vCPUs (Intel Xeon).", "Our DFT code, r²SCAN relaxation, 14 runs (spin-polarised): from 26 s (12 atoms, 336 k-points, 2 steps) to 3.3 min (12 atoms, 140 k-points, 16 steps) on 16 vCPUs (Intel Xeon), summing to 24 min.", "Our DFT code, r²SCAN single point with band energies (24 atoms, 200 k-points, bands at 249 k-points, spin-polarised): 2.8 min on 16 vCPUs (Intel Xeon).", "Our DFT code, r²SCAN single point with density of states (24 atoms, 36 k-points, 288-point k-mesh for the density of states, spin-polarised): 35 s on 16 vCPUs (Intel Xeon).", "Our DFT code, r²SCAN+SOC single point with density of states (24 atoms, 36 k-points, 288-point k-mesh for the density of states): 3.3 min on 16 vCPUs (Intel Xeon).", "Together these used 31 vCPU-hours."]}}